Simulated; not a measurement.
{"formula": "Ho5Si3B", "space_group": "P6_3/mcm", "property": "barrier to an atom's migration", "of": {"atom": "Ho", "mechanism": "interstitial", "path": "the easiest"}, "method": {"name": "a search for hops in the learned potential PET-OMat, which gave no path to be calculated in r²SCAN", "program": "UPET 0.3.1 and ASE 3.30", "known_error": "For self-interstitials in our tests, plain r²SCAN was within 0.06 eV of the measured barrier in four pure metals, and 0.8 eV above it in platinum."}, "notes": ["Within one search, any second potential only recalculates the energies, with no atom moved, and its figures aren't given here.", "The remaining notes are on the crystal's structure and ground state.", "Ho is calculated as trivalent, with its 4f electrons held in the core, so their moment and levels are left out. Its PAW file is pslibrary's, regenerated with an added f projector that was set by agreement with VASP."], "caution": "Some of these results are doubtful; see the notes after them.", "values": {"barrier_eV": null}, "structure": {"cell": {"a": 8.474, "c": 6.312}, "sites": [["Ho", "4d", "1/3", "2/3", 0], ["Ho", "6g", 0.2388, 0, 0.25], ["Si", "6g", 0.5999, 0, 0.25], ["B", "2b", 0, 0, 0]], "relaxed_in": "r²SCAN", "starting_structure": "a calculated one from the Materials Project"}, "ground_state": {"method": "r²SCAN", "program": "our DFT code", "energy_above_hull_meV_per_atom": 160, "magnetic_order_without_4f_moments": "none"}, "notes_on_the_results": {"notes": ["No barrier is given, since the perfect crystal is unstable in the learned potential PET-OMat: relaxed from small random shifts, its atoms end up to 0.5 Å from their sites, and its energy falls by 9 meV per atom, which is too far for the search to follow hops between those sites. That rests on structures that the potential relaxed and DFT didn't."]}, "run_times": {"this_property": ["The learned potential PET-OMat, relaxations and nudged elastic bands for an interstitial's hops, unfinished (55 atoms): 20 s on 16 vCPUs (AMD EPYC)."]}}